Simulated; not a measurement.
{"formula": "PdPtAuZn", "space_group": "P4mm", "property": "Bader charges", "method": {"name": "r²SCAN, with Bader's analysis of the density", "program": "our DFT code", "known_error": "In our tests on over 100 crystals, our DFT code's and VASP's mean charges of an element differed by 0.01 e in the median, and by about 0.3 e at most, in perchlorates, where our DFT code's match a calculation with all the electrons."}, "notes": ["A Bader charge is not an oxidation state: in a salt it's usually smaller, and in an alloy it also counts how the atoms share the space.", "Our own script averages the atoms' charges, and gives any maximum of the density on a bond between two like atoms of a non-metal or metalloid to those atoms.", "Electrons between the atoms, as in an electride, count as an atom's unless the density has a maximum there.", "The values leave out spin–orbit coupling."], "structure": {"cell": {"a": 2.906, "c": 7.169}, "sites": [["Pd", "1a", 0, 0, 0], ["Pt", "1a", 0, 0, 0.4456], ["Au", "1b", 0.5, 0.5, 0.7263], ["Zn", "1b", 0.5, 0.5, 0.2223]], "relaxed_in": "r²SCAN", "starting_structure": "a calculated one from the Alexandria database"}, "values": {"mean_charges_e": {"Pd": -0.18, "Pt": -0.38, "Au": -0.05, "Zn": 0.61}, "mean_basin_volumes_Å3": {"Pd": 15.7, "Pt": 17.5, "Au": 17.2, "Zn": 10.2}}, "ground_state": {"method": "r²SCAN", "program": "our DFT code", "energy_above_hull_meV_per_atom": 25, "magnetic_order": "none"}, "run_times": {"this_property": ["Our DFT code, r²SCAN single point with Bader charges (4 atoms, 3,468 k-points): 34 s on 4 vCPUs (AMD EPYC)."]}}